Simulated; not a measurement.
{"formula": "FeAs2", "space_group": "Pnnm", "property": "point defect", "of": {"defect": "Ge on As's site"}, "method": {"name": "DD-RSH-CAM supercell at one k-point, with the atoms held where r²SCAN left them after a search in PBEsol, and corrected for its size", "program": "VASP 6.6.1, with our DFT code for the band gap and the permittivities, and pydefect 0.10.1 for the correction", "known_error": "Four deep acceptors' levels were 0.4 to 1.2 eV deeper than measured."}, "notes": ["Charges from +3 to −1 were calculated, in a supercell of 48 atoms whose images lie 9.8 Å apart. There, at one mean-value k-point, away from Γ, VASP relaxed 15 defect structures with PBEsol, and then, with r²SCAN, the best at each charge that the defect held. A relaxation stops, often at its first step in the second functional, once it is predicted to gain under 4 meV more in the first or 8 meV in the second, and that gain is counted. One that runs out of steps may have up to 50 meV left. The size correction (after Kumagai and Oba) uses a static permittivity of 31 to 42 by axis.", "VASP then ran DD-RSH-CAM on three of the defect's structures and on the perfect cell, with the atoms held. Those are the states that were stable in r²SCAN or might become so, and the hybrid hasn't tested any other charge. The valence-band top is the perfect cell's highest level, moved by r²SCAN's step from its k-point to the true top, and the gap of 1.6 eV is DD-RSH-CAM's by our DFT code. DD-RSH-CAM's share of exact exchange falls from 100% at short range to 5% at long range, which is the inverse of the crystal's electronic permittivity, and is half way between at 0.3 Å. Where a band edge is made of d levels whose shell isn't full, DD-RSH-CAM's gap can be far too wide: by 1 to 3 eV in the monoxides from MnO to NiO (Liu et al., 2020, J. Phys.: Condens. Matter 32, 015502). In our tests it is 0.7 eV too wide in TiO₂, whose shell is empty, and in LiCoO₂, whose cobalt has no moment, it is 6.5 eV where HSE06 gives 4.2.", "Only the nearest neighbours are listed, so longer bonds may be left out."], "caution": "Some of these results are doubtful; see the notes after them.", "structure": {"cell": {"a": 5.25, "b": 5.966, "c": 2.873}, "sites": [["Fe", "2a", 0, 0, 0], ["As", "4g", 0.1787, 0.363, 0]], "relaxed_in": "r²SCAN", "starting_structure": "a measured one from the Crystallography Open Database"}, "values": {"host_band_gap_eV": 1.57, "stable_charges": null, "transition_levels": [{"charges": "+1/0", "above_valence_band_eV": null, "below_conduction_band_eV": null}]}, "ground_state": {"method": "r²SCAN", "program": "our DFT code", "energy_above_hull_meV_per_atom": 0, "magnetic_order": "none"}, "notes_on_the_results": {"notes": ["A charge of +2 isn't counted, since in r²SCAN the last carrier at +2 lies on the host, and is repelled by the defect.", "As the Fermi level rises through the gap, the defect's charge seems to go from +2 to +1, then 0. (+2/+1) isn't settled: at a charge of +1, a further electron may well be held like the one before it, but this method can't show by how much. (+1/0) isn't settled: at a charge of +1, a further electron may well be held like the one before it, but this method can't show by how much. It isn't known whether the defect can turn negative.", "Counting from the valence-band top, the study from r²SCAN's energies, in HSE06's gap of 1.3 eV, has (+2/+1) at 0.35 eV; (+1/−1) unsettled at 0.44 eV. That puts (+2/+1) 0.96 eV below HSE06's conduction-band bottom. Not all of that study's levels are settled.", "At a charge of +2, with one unpaired electron, it has 3 Fe at 2.30 to 2.36 Å and 2 As at 2.85 Å, where As had 3 Fe at 2.36 Å and 3 As at 2.49 to 2.87 Å (of which 1 As is now 3.11 Å away), and lies 0.3 Å off the site.", "At a charge of +2, DD-RSH-CAM leaves a force of 2.6 eV/Å, net of any in the perfect cell, on an atom, so that state might gain up to some tenths of an eV by relaxing.", "At a charge of +2 the host's own atoms have taken moments in the hybrid, which the runs without spin lack. That can make it far too stable, so these levels and energies can't be trusted. Not every starting structure settled in the search for a distortion that traps a hole at a charge of −1, so a lower state at a charge of 0 may have been missed.", "These further numbers aren't settled. By DD-RSH-CAM's own states, at +2, +1 and −1, (+2/+1) lies 20.85 eV inside the conduction band. A level so far inside a band says little of the defect, since one of its two states is then far from the lowest at its charge.", "The remaining notes are on the crystal's structure and ground state.", "At its size, the gap in r²SCAN is typically 20 to 40% too narrow, by our tests, and can be under half the real one."]}, "run_times": {"this_property": ["Our DFT code, r²SCAN DFPT permittivity and Born charges with their ground state (6 atoms, 440 k-points, further k-points of its own for the field's response): 27 s on 16 vCPUs (AMD EPYC).", "Our DFT code, RPA@r²SCAN dielectric matrix at one q-point with its ground state (6 atoms, 4 k-points, 808 empty bands, 150 eV screening cutoff): 12 s on 4 vCPUs (AMD EPYC).", "Our DFT code, DD-RSH-CAM single point (6 atoms, 250 k-points): 65 s on 16 vCPUs (AMD EPYC).", "Our DFT code, DD-RSH-CAM's screened stand-in single point with band energies (6 atoms, 250 k-points, bands at 5 k-points): 91 s on 16 vCPUs (Intel Xeon).", "Our DFT code, r²SCAN single point (6 atoms, 108 k-points): 5 s on 4 vCPUs (AMD EPYC).", "Our DFT code, HSE06 single point with band energies (6 atoms, 250 k-points, bands at 5 k-points): 1.9 min on 16 vCPUs (AMD EPYC).", "Our DFT code, r²SCAN single point with band energies (6 atoms, 250 k-points, bands at 4 k-points): 8 s on 4 vCPUs (AMD EPYC).", "Our DFT code, r²SCAN DFPT Γ-point phonons, permittivity and Born charges with their ground state (6 atoms, 440 k-points, further k-points of its own for the field's response): 33 s on 16 vCPUs (AMD EPYC).", "pydefect, finite-size charge corrections, 18 runs: 1 to 3 s each on 4 vCPUs (AMD EPYC), summing to 38 s.", "Its runs, timed or not, include those on the perfect crystal, and the semilocal search for the defect's structures."]}}